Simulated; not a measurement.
{"formula": "LaPd2Al3", "space_group": "P6/mmm", "property": "Bader charges", "method": {"name": "r²SCAN, with Bader's analysis of the density", "program": "our DFT code", "known_error": "In our tests on over 100 crystals, our DFT code's and VASP's mean charges of an element differed by 0.01 e in the median, and by about 0.3 e at most, in perchlorates, where our DFT code's match a calculation with all the electrons."}, "notes": ["A Bader charge is not an oxidation state: in a salt it's usually smaller, and in an alloy it also counts how the atoms share the space.", "Our own script averages the atoms' charges, and gives any maximum of the density on a bond between two like atoms of a non-metal or metalloid to those atoms.", "Electrons between the atoms, as in an electride, count as an atom's unless the density has a maximum there."], "caution": "The crystal's structure or ground state is in some doubt; see the notes after the results.", "values": {"mean_charges_e": {"La": 1.49, "Pd": -1.98, "Al": 0.82}, "mean_basin_volumes_Å3": {"La": 21.7, "Pd": 24.8, "Al": 13.4}}, "structure": {"cell": {"a": 5.499, "c": 4.258}, "sites": [["La", "1a", 0, 0, 0], ["Pd", "2c", "1/3", "2/3", 0], ["Al", "3g", 0.5, 0, 0.5]], "relaxed_in": "r²SCAN", "starting_structure": "a measured one from the Crystallography Open Database"}, "ground_state": {"method": "r²SCAN", "program": "our DFT code", "energy_above_hull_meV_per_atom": 0, "magnetic_order": "none"}, "notes_on_the_results": {"notes": ["The remaining notes are on the crystal's structure and ground state.", "Learned potentials relaxed some other structures of this formula and put them higher, and DFT didn't calculate them, so one may still be lower."]}, "run_times": {"this_property": ["Our DFT code, r²SCAN single point with Bader charges (6 atoms, 972 k-points): 16 s on 4 vCPUs (Intel Xeon)."]}}